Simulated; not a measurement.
{"formula": "CH5MnO4P", "space_group": "Pnma", "property": "altermagnetism and spin splitting", "method": {"name": "r²SCAN+rVV10", "program": "dft", "known_error": "Its classing of a given order agreed with a second analysis for all 137 antiferromagnets in our tests, so it is as sure as the calculated order and structure."}, "notes": ["In the calculated order, spins are opposed in all of the Mn–Mn pairs at 3.79 Å and in none at 4.82 Å. The real crystal's pattern can be another.", "The remaining notes are on the crystal's structure and ground state.", "Without a U, the gap in r²SCAN+rVV10 of a compound with moments on an open d shell can be several times too narrow.", "r²SCAN+rVV10 can choose the wrong magnetic order, or give one to a crystal that really has none."], "caution": "Some of these results are doubtful; see the notes after them.", "structure": {"cell": {"a": 16.972, "b": 5.778, "c": 4.82}, "sites": [["Mn", "4c", 0.2359, 0.25, 0.1777], ["H", "4c", 0.4645, 0.25, 0.0321], ["H", "8d", 0.018, 0.5969, 0.2178], ["H", "8d", 0.1472, 0.116, 0.7302], ["C", "4c", 0.4547, 0.25, 0.8084], ["P", "4c", 0.3513, 0.25, 0.7391], ["O", "4c", 0.1443, 0.25, 0.8525], ["O", "4c", 0.3381, 0.25, 0.4285], ["O", "8d", 0.186, 0.5362, 0.3839]], "relaxed_in": "r²SCAN+rVV10", "starting_structure": "a calculated one from the Materials Project"}, "values": {"is_altermagnet": false, "largest_spin_moment_within_a_sphere_μB": 4.18, "best_other_order_less_best_altermagnet_meV_per_magnetic_atom": 0.0}, "ground_state": {"method": "r²SCAN+rVV10", "program": "dft", "energy_above_hull_meV_per_atom": 40, "magnetic_order": "antiferromagnetic"}, "notes_on_the_results": {"notes": ["It isn't an altermagnet, since an inversion takes one spin's atoms to the other's, which makes the two spins' bands the same at every k-point. Of the orders that were searched, the best altermagnet lies within 0.5 meV per Mn of it, which is too close to rank. That compares the best order of each sort on the structure and k-points of the search's rougher runs, and so leaves out what each gains by relaxing. The two oppose about the same shares of the near pairs of spins, so a list of orders by those shares may show them as one.", "The remaining notes are on the crystal's structure and ground state.", "The crystal's relaxation began in space group Pna2_1 with 48 atoms in the primitive cell, and ended within 0.03 Å of the higher symmetry of space group Pnma."]}}